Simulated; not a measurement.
{"formula": "Hf6RhIr5", "space_group": "C2/m", "property": "optical response and colour of a metal", "method": {"name": "r²SCAN", "program": "dft", "known_error": "In our tests on 21 metals, its reflectance near 633 nm missed the measured one by 4 percentage points in the median, but by 19 to 28 in copper, TiN and AuAl₂, and in an earlier test by 38 in VN."}, "notes": ["The spectrum is that of independent particles, without local fields or spin–orbit coupling. The free electrons' damping isn't calculated, but taken as 0.1 eV. The transitions between bands are smeared by 0.1 eV, and their lifetimes, which would smooth peaks and dips, are left out.", "A reflectance is a flat surface's at normal incidence, and the colour is that of its mirror reflection in daylight. They and ε are means over polarisations. The film is free-standing and has that mean ε, and the sunlight is AM1.5G. The sphere is far smaller than the wavelength, and a value for a range is a mean over photon energy.", "The lowest plasmon is taken as the first energy at which ε₁ rises through zero with an ε₂ under 2, or under 5 if that zero is sharp. The strongest peak of energy loss can lie far higher. Over 8 eV ε₁ often grazes zero, so the plasmon can be many eV wide, and another zero could have counted. Its energy hasn't been tested against measurement."], "values": {"unscreened_plasma_energy_of_free_electrons_eV": 3.47, "least_unscreened_plasma_energy_over_polarisations_eV": 2.33, "polarisation_of_plasmon_and_onset": "in the direction in which the crystal conducts best", "lowest_plasmon_eV": 13.75, "interband_onset_eV": null, "reflectance_percent": {"450 nm": 44, "550 nm": 52, "633 nm": 52, "650 nm": 52}, "permittivity_at_633_nm": {"ε1": 6.5, "ε2": 21}, "interband_ε2": {"0.5 eV": 47, "0.75 eV": 38, "1 eV": 28, "1.25 eV": 24, "1.5 eV": 24, "2 eV": 21, "3 eV": 15, "5 eV": 15}, "colour_CIELAB": {"L*": 76, "a*": -1, "b*": 7, "C*": 7}, "sunlight_absorbed_by_an_opaque_piece_percent": 46, "daylight_through_a_10_nm_film_percent": 23, "width_of_hyperbolic_range_eV": 0.0, "absorption_of_a_small_sphere_in_water_um2_per_um3": {"400 to 700 nm": 13, "700 to 1350 nm": 4.8}, "mean_interband_ε2_from_800_to_2500_nm": 30}, "structure": {"cell": {"a": 15.476, "b": 4.386, "c": 6.437, "beta": 102.03}, "sites": [["Hf", "4i", 0.1764, 0, 0.3391], ["Hf", "4i", 0.1757, 0, 0.8371], ["Hf", "4i", 0.5002, 0, 0.2495], ["Rh", "2a", 0, 0, 0], ["Ir", "2c", 0, 0, 0.5], ["Ir", "4i", 0.356, 0, 0.4279], ["Ir", "4i", 0.3556, 0, 0.9278]], "relaxed_in": "r²SCAN", "starting_structure": "a guess, made by putting other elements into another crystal's structure, and relaxing or resizing it with learned potentials"}, "ground_state": {"method": "r²SCAN", "program": "dft", "energy_above_hull_meV_per_atom": 3, "magnetic_order": "none"}, "notes_on_the_results": {"notes": ["The free electrons' plasma energy is 3.47 eV (4.1 along c, 3.7 along b and 2.3 perpendicular to the bc plane). The plasmon is given for light polarised in the direction in which the crystal conducts best. That polarisation's ε₁ first rises through zero at 2.44 eV, but with an ε₂ of 9.7 that is too damped to count as a plasmon. The lowest zero that is sharp, or has little loss, is the plasmon at 13.75 eV.", "Up to 8 eV, the mean ε₂ of the transitions between bands has a local peak of 17 at 4.5 eV. For light polarised in the direction in which the crystal conducts best, the ε₂ of the transitions between bands is already over 1 at 0.3 eV, the lowest energy that is looked at, so no onset is given. A clear window, in which it stays under 1 just above the plasmon, is looked for only where the plasmon lies under 5 eV.", "At 633 nm, by axis, ε is −1.6 + 17i along c, 8.8 + 23i perpendicular to the bc plane and 12 + 22i along b. Depending on the polarisation, the reflectance runs from 50 to 53%, a contrast of 3 points.", "The absorption of a small sphere of it in water has no strong, clear peak between 0.5 and 5 eV, but rises to 33 μm² per μm³ by 5 eV. The sphere's plasmon needs ε₁ near −3.5 and a small ε₂.", "From 0.39 eV to 2.43 eV, ε₁ is negative for one polarisation and positive for another, and that is the widest of several such stretches. But to count as hyperbolic it has to be larger in size than ε₂ in both, and no such range is 0.05 eV wide. Within that stretch it comes nearest at 0.60 eV, where ε is −61 + 70i along c and 24 + 26i perpendicular to the bc plane."]}, "run_times": {"this_property": ["r²SCAN single point with independent-particle optics (12 atoms, 280 k-points, 140-point k-mesh for the optics, 253 bands, k·p interpolation between the k-points): 60 s on 16 vCPUs (AMD EPYC)."]}}